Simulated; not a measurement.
{"formula": "ZrAuGe2", "space_group": "P4/nmm", "property": "orbital make-up of the electronic states", "method": {"name": "r²SCAN, with Löwdin's projections of the states", "program": "our DFT code", "known_error": "In our tests on 61 crystals, our DFT code and VASP agreed within 0.05 eV on a centre and 1 point on a share nine times in ten, but another choice of orbitals often changes a share by 10 to 60% of itself, and typically moves a centre by 0.1 eV, or by 0.3 for an early metal's d and 0.7 for a metal's p."}, "notes": ["Our DFT code projects the states on free atoms' orbitals, made orthogonal by Löwdin's method, and our own script averages over energy, so counts and shares are approximate.", "A shell's centre is the mean energy of the middle 80% of its filled states, over all its element's atoms, and its marks are the means around their 10% and 90% points. Its count includes its share of the bonds, so a formally empty shell has one too.", "Energies are from the Fermi level, and states are counted down to −12 eV, or −17 for Zr 4d, Ge 4s and Ge 4p. A shell may have gaps between its marks, so its centre is a mean and needn't be a level. Weight in a distant band can pull a mark far out, and the centre too.", "Densities of states are of both spins, and are converged to about 5%, except beside narrow peaks and in dips. Those at the Fermi level are averaged over about 0.1 eV, so beside a steep edge they take in its tail.", "The rest of the states lies in shells that aren't named, such as most elements' outer s, or in no orbital, as between the atoms. Most metals' empty p shells aren't projected on, so their neighbours' counts and shares take in part of that weight.", "These states are calculated without spin–orbit coupling, which would split Au 5d."], "structure": {"origin_choice": 2, "cell": {"a": 3.912, "c": 9.478}, "sites": [["Zr", "2c", 0.25, 0.25, 0.2716], ["Au", "2a", 0.75, 0.25, 0], ["Ge", "2b", 0.75, 0.25, 0.5], ["Ge", "2c", 0.25, 0.25, 0.7945]], "relaxed_in": "r²SCAN", "starting_structure": "a calculated one from the Alexandria database"}, "values": {"filled_shells": {"Zr 4d": {"electrons_per_atom": 3.2, "centre_eV": -2.36, "lower_mark_eV": -7.2, "upper_mark_eV": -0.4}, "Au 5d": {"electrons_per_atom": 9.6, "centre_eV": -4.96, "lower_mark_eV": -6.7, "upper_mark_eV": -2.7}, "Ge 4s": {"electrons_per_atom": 1.4, "centre_eV": -8.53, "lower_mark_eV": -10.9, "upper_mark_eV": -3.6}, "Ge 4p": {"electrons_per_atom": 2.8, "centre_eV": -3.22, "lower_mark_eV": -7.6, "upper_mark_eV": -0.8}}, "states_at_the_fermi_level_per_eV_per_atom": 0.39, "mean_states_per_eV_per_atom_in_ranges_from_the_fermi_level": {"−1.5 to 0 eV": 0.52, "−0.3 to 0 eV": 0.54, "0 to 0.3 eV": 0.32, "0 to 1.5 eV": 0.29}, "shares_at_the_fermi_level_percent": {"Zr 4d": 45, "Ge 4p": 35, "Au 5d": 9, "Ge 4s": 3, "the rest": 8}, "states_at_the_fermi_level_per_eV_per_atom_of_its_element": {"Zr 4d": 0.72, "Au 5d": 0.14, "Ge 4s": 0.023, "Ge 4p": 0.27}}, "ground_state": {"method": "r²SCAN", "program": "our DFT code", "energy_above_hull_meV_per_atom": 67, "magnetic_order": "none"}, "notes_on_the_results": {"notes": ["Within 1.5 eV of the Fermi level the density of states, per eV and atom and averaged over about 0.1 eV, is highest (0.61) at −1.20 eV. Within 1.5 eV of the Fermi level it is lowest (0.14) at +0.95 eV."]}, "run_times": {"this_property": ["Our DFT code, r²SCAN single point with density of states (8 atoms, 324 k-points, 2,023-point k-mesh for the density of states): 17 s on 16 vCPUs (AMD EPYC)."]}}